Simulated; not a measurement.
{"formula": "Mg3Au", "space_group": "P6_3/mmc", "property": "plasma frequency and Fermi velocity", "method": {"name": "r²SCAN", "program": "The DFT code and BoltzTraP2 26.3.1", "known_error": "In our tests on 28 metals, its plasma frequencies missed the measured ones by 13% in the median and were mostly too high, most of all in the magnets Fe and FeSn, at 1.7 and 2.6 times the measured."}, "notes": ["BoltzTraP2 interpolated the bands from 264 irreducible k-points. The sums over the Fermi surface are at 300 K, without spin–orbit coupling. The plasma frequency is Drude's, unscreened. All electrons are taken to have one mean free path λ, which isn't calculated. Correlations that make electrons heavier are left out.", "The remaining notes are on the crystal's structure and ground state.", "A real form can lie above another if it is made at high pressure or temperature. DFT can also misrank two forms, as r²SCAN puts rutile above anatase, and hcp Co above bcc."], "caution": "The crystal's structure or ground state is in some doubt; see the notes after the results.", "values": {"plasma_frequency_eV": 5.69, "rms_fermi_velocity_1e5_m_per_s": 9.55, "resistivity_times_mean_free_path_1e-16_ohm_m2": 15.0, "lowest_plasma_frequency_eV": 4.61, "highest_plasma_frequency_eV": 6.17, "resistivity_times_mean_free_path_along_best_axis_1e-16_ohm_m2": 13.2, "resistivity_times_mean_free_path_along_worst_axis_1e-16_ohm_m2": 21.0}, "structure": {"cell": {"a": 4.675, "c": 8.461}, "sites": [["Mg", "2b", 0, 0, 0.25], ["Mg", "4f", "1/3", "2/3", 0.5771], ["Au", "2c", "1/3", "2/3", 0.25]], "relaxed_in": "r²SCAN", "starting_structure": "a calculated one from the Materials Project"}, "ground_state": {"method": "r²SCAN", "program": "dft", "energy_above_hull_meV_per_atom": 19, "magnetic_order": "none"}, "notes_on_the_results": {"notes": ["The plasma frequency is 6.17 eV in the ab plane and 4.61 along c, with a root mean square of 5.69.", "The resistivity times λ is 13.2 × 10⁻¹⁶ Ω m² in the ab plane and 21.0 along c, with a harmonic mean of 15.0.", "The remaining notes are on the crystal's structure and ground state.", "The crystal lies 19 meV per atom above another structure of this formula, a measured one (COD 1510235) in space group P-3c1."]}, "run_times": {"this_property": ["r²SCAN single point with band energies, 2 runs (8 atoms, 405 k-points): 11 s (bands at 56 k-points) and 15 s (bands at 120 k-points) on 4 vCPUs (AMD EPYC).", "r²SCAN single point with band energies, 3 runs (8 atoms, 405 k-points): from 8 s (bands at 264 k-points) to 10 s (bands at 320 k-points) on 16 vCPUs (AMD EPYC), summing to 27 s.", "BoltzTraP2, band interpolation and Boltzmann transport, 3 runs (8 atoms, 6 bands): from 14 s (56 irreducible k-points) to 14 s (264 irreducible k-points) on 4 vCPUs (AMD EPYC), summing to 42 s.", "Together these used 12 vCPU-minutes."]}}